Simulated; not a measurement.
{"formula": "Mn3Cr2Nb(PO4)6", "space_group": "P1", "property": "electric field gradients and quadrupole couplings", "method": {"name": "r²SCAN+U (U = 1.7 eV on Mn and 1 eV on Cr)", "program": "dft", "known_error": "In our tests on 74 crystals, none a known magnet or with a U, 83 quadrupole couplings lay typically 10% from the measured ones, but small ones can be far off, and in four salts with nearly degenerate d orbitals Fe's Mössbauer splittings were mostly 1.6 to 3 times too large."}, "notes": ["The gradients are for atoms at rest. Vzz is the tensor's principal value of largest size. A coupling is the size of eQVzz/h, for the isotope's tabulated quadrupole moment Q (Stone, IAEA, INDC(NDS)-0833, 2021). A site's number counts its element's sites in the structure's order.", "The gradients are those of the magnetic state, whose order, uneven filling of the orbitals or slight distortion can give a site a gradient or an asymmetry that the structure's symmetry forbids. Where it makes a site's atoms differ, the largest is given. An NQR line leaves out the hyperfine field of that order, which would split it.", "The remaining notes are on the crystal's structure and ground state.", "In our tests on oxides, the gap in r²SCAN with a U missed measured ones by 0.5 eV on average, and was about as often too wide as too narrow.", "r²SCAN+U can choose the wrong magnetic order, or give one to a crystal that really has none.", "With a U, an order of the d orbitals can distort a crystal far more than it really does."], "caution": "Some of these results are doubtful; see the notes after them.", "values": {"sites": {"Mn1": {"Vzz_1e21_V_per_m2": 4.64, "asymmetry": 0.23, "isotope": "55Mn", "quadrupole_coupling_size_MHz": 37.0, "highest_NQR_line_MHz": 11.0}, "Mn2": {"Vzz_1e21_V_per_m2": -8.7, "asymmetry": 0.29, "isotope": "55Mn", "quadrupole_coupling_size_MHz": 69.4, "highest_NQR_line_MHz": 20.5}, "Mn3": {"Vzz_1e21_V_per_m2": 3.82, "asymmetry": 0.32, "isotope": "55Mn", "quadrupole_coupling_size_MHz": 30.4, "highest_NQR_line_MHz": 8.96}, "Cr1": {"Vzz_1e21_V_per_m2": -1.88, "asymmetry": 0.78, "isotope": "53Cr", "quadrupole_coupling_size_MHz": 6.83, "highest_NQR_line_MHz": 3.75}, "Cr2": {"Vzz_1e21_V_per_m2": 1.28, "asymmetry": 0.46, "isotope": "53Cr", "quadrupole_coupling_size_MHz": 4.64, "highest_NQR_line_MHz": 2.4}, "Nb": {"Vzz_1e21_V_per_m2": 1.08, "asymmetry": 0.68, "Vzz_axis": "at 82° to its shortest bond (to O)", "isotope": "93Nb", "quadrupole_coupling_size_MHz": 8.39, "highest_NQR_line_MHz": 1.34}, "P1": {"Vzz_1e21_V_per_m2": -4.53, "asymmetry": 0.87}, "P2": {"Vzz_1e21_V_per_m2": -5.31, "asymmetry": 0.59}, "P3": {"Vzz_1e21_V_per_m2": 5.18, "asymmetry": 0.8}, "P4": {"Vzz_1e21_V_per_m2": -5.31, "asymmetry": 0.62}, "P5": {"Vzz_1e21_V_per_m2": -4.34, "asymmetry": 0.98}, "P6": {"Vzz_1e21_V_per_m2": -5.02, "asymmetry": 0.96}, "O1": {"Vzz_1e21_V_per_m2": 9.19, "asymmetry": 0.23, "isotope": "17O", "quadrupole_coupling_size_MHz": 5.69, "highest_NQR_line_MHz": 1.69}, "O2": {"Vzz_1e21_V_per_m2": 11.1, "asymmetry": 0.43, "isotope": "17O", "quadrupole_coupling_size_MHz": 6.85, "highest_NQR_line_MHz": 1.99}, "O3": {"Vzz_1e21_V_per_m2": 11.2, "asymmetry": 0.53, "isotope": "17O", "quadrupole_coupling_size_MHz": 6.95, "highest_NQR_line_MHz": 1.99}, "O4": {"Vzz_1e21_V_per_m2": 11.5, "asymmetry": 0.21, "isotope": "17O", "quadrupole_coupling_size_MHz": 7.1, "highest_NQR_line_MHz": 2.11}, "O5": {"Vzz_1e21_V_per_m2": 9.98, "asymmetry": 0.81, "isotope": "17O", "quadrupole_coupling_size_MHz": 6.17, "highest_NQR_line_MHz": 1.68}, "O6": {"Vzz_1e21_V_per_m2": 8.88, "asymmetry": 0.25, "isotope": "17O", "quadrupole_coupling_size_MHz": 5.5, "highest_NQR_line_MHz": 1.63}, "O7": {"Vzz_1e21_V_per_m2": -10.8, "asymmetry": 0.86, "isotope": "17O", "quadrupole_coupling_size_MHz": 6.67, "highest_NQR_line_MHz": 1.8}, "O8": {"Vzz_1e21_V_per_m2": 9.46, "asymmetry": 0.2, "isotope": "17O", "quadrupole_coupling_size_MHz": 5.85, "highest_NQR_line_MHz": 1.74}, "O9": {"Vzz_1e21_V_per_m2": 9.29, "asymmetry": 0.03, "isotope": "17O", "quadrupole_coupling_size_MHz": 5.75, "highest_NQR_line_MHz": 1.73}, "O10": {"Vzz_1e21_V_per_m2": 9.66, "asymmetry": 0.87, "isotope": "17O", "quadrupole_coupling_size_MHz": 5.98, "highest_NQR_line_MHz": 1.62}, "O11": {"Vzz_1e21_V_per_m2": -10.5, "asymmetry": 0.89, "isotope": "17O", "quadrupole_coupling_size_MHz": 6.53, "highest_NQR_line_MHz": 1.76}, "O12": {"Vzz_1e21_V_per_m2": 9.07, "asymmetry": 0.33, "isotope": "17O", "quadrupole_coupling_size_MHz": 5.61, "highest_NQR_line_MHz": 1.65}, "O13": {"Vzz_1e21_V_per_m2": 9.26, "asymmetry": 0.11, "isotope": "17O", "quadrupole_coupling_size_MHz": 5.73, "highest_NQR_line_MHz": 1.72}, "O14": {"Vzz_1e21_V_per_m2": 9.78, "asymmetry": 0.85, "isotope": "17O", "quadrupole_coupling_size_MHz": 6.05, "highest_NQR_line_MHz": 1.64}, "O15": {"Vzz_1e21_V_per_m2": 11.0, "asymmetry": 0.41, "isotope": "17O", "quadrupole_coupling_size_MHz": 6.83, "highest_NQR_line_MHz": 1.99}, "O16": {"Vzz_1e21_V_per_m2": 9.4, "asymmetry": 0.27, "isotope": "17O", "quadrupole_coupling_size_MHz": 5.82, "highest_NQR_line_MHz": 1.72}, "O17": {"Vzz_1e21_V_per_m2": 11.2, "asymmetry": 0.41, "isotope": "17O", "quadrupole_coupling_size_MHz": 6.92, "highest_NQR_line_MHz": 2.01}, "O18": {"Vzz_1e21_V_per_m2": 8.9, "asymmetry": 0.14, "isotope": "17O", "quadrupole_coupling_size_MHz": 5.51, "highest_NQR_line_MHz": 1.65}, "O19": {"Vzz_1e21_V_per_m2": 11.3, "asymmetry": 0.4, "isotope": "17O", "quadrupole_coupling_size_MHz": 6.98, "highest_NQR_line_MHz": 2.04}, "O20": {"Vzz_1e21_V_per_m2": 9.25, "asymmetry": 0.2, "isotope": "17O", "quadrupole_coupling_size_MHz": 5.72, "highest_NQR_line_MHz": 1.7}, "O21": {"Vzz_1e21_V_per_m2": 9.26, "asymmetry": 0.27, "isotope": "17O", "quadrupole_coupling_size_MHz": 5.73, "highest_NQR_line_MHz": 1.7}, "O22": {"Vzz_1e21_V_per_m2": 11.1, "asymmetry": 0.44, "isotope": "17O", "quadrupole_coupling_size_MHz": 6.88, "highest_NQR_line_MHz": 1.99}, "O23": {"Vzz_1e21_V_per_m2": 11.1, "asymmetry": 0.23, "isotope": "17O", "quadrupole_coupling_size_MHz": 6.87, "highest_NQR_line_MHz": 2.04}, "O24": {"Vzz_1e21_V_per_m2": 11.2, "asymmetry": 0.43, "isotope": "17O", "quadrupole_coupling_size_MHz": 6.95, "highest_NQR_line_MHz": 2.02}}}, "structure": {"cell": {"a": 8.312, "b": 8.347, "c": 8.409, "alpha": 62.37, "beta": 62.79, "gamma": 62.67}, "sites": [["Mn", "1a", 0, 0, 0], ["Mn", "1a", 0.1993, 0.2015, 0.2032], ["Mn", "1a", 0.6936, 0.7077, 0.7052], ["Cr", "1a", 0.343, 0.3502, 0.3512], ["Cr", "1a", 0.8459, 0.8509, 0.85], ["Nb", "1a", 0.498, 0.4987, 0.5005], ["P", "1a", 0.0925, 0.8006, 0.4045], ["P", "1a", 0.2894, 0.6, 0.9167], ["P", "1a", 0.4003, 0.0986, 0.7947], ["P", "1a", 0.5984, 0.9159, 0.2928], ["P", "1a", 0.7971, 0.4035, 0.1019], ["P", "1a", 0.9111, 0.2971, 0.6097], ["O", "1a", 0.0242, 0.8171, 0.2602], ["O", "1a", 0.0932, 0.7424, 0.9079], ["O", "1a", 0.1082, 0.2804, 0.4565], ["O", "1a", 0.1789, 0.9544, 0.3418], ["O", "1a", 0.2541, 0.5942, 0.4281], ["O", "1a", 0.2584, 0.0265, 0.809], ["O", "1a", 0.2654, 0.4389, 0.1127], ["O", "1a", 0.3379, 0.1888, 0.9401], ["O", "1a", 0.3676, 0.525, 0.7445], ["O", "1a", 0.4246, 0.2592, 0.5867], ["O", "1a", 0.4361, 0.1121, 0.2739], ["O", "1a", 0.4394, 0.6642, 0.8967], ["O", "1a", 0.5174, 0.747, 0.3666], ["O", "1a", 0.5897, 0.4293, 0.2597], ["O", "1a", 0.6038, 0.9561, 0.786], ["O", "1a", 0.6646, 0.887, 0.4439], ["O", "1a", 0.7386, 0.9097, 0.0976], ["O", "1a", 0.7444, 0.3708, 0.5233], ["O", "1a", 0.7883, 0.605, 0.9577], ["O", "1a", 0.8157, 0.2547, 0.0383], ["O", "1a", 0.8693, 0.4466, 0.6844], ["O", "1a", 0.9027, 0.0988, 0.7467], ["O", "1a", 0.9475, 0.344, 0.1908], ["O", "1a", 0.9524, 0.7907, 0.6055]], "relaxed_in": "r²SCAN+U (U = 1.7 eV on Mn and 1 eV on Cr)", "starting_structure": "a calculated one from the Materials Project"}, "ground_state": {"method": "r²SCAN+U", "program": "dft", "energy_above_hull_meV_per_atom": 109, "magnetic_order": "antiferromagnetic"}, "notes_on_the_results": {"notes": ["By Löwdin's projections, Nb's d orbitals hold 2.94 electrons, and dxy + dx²−y² − (dxz + dyz)/2 − dz² is 0.00, with z along the axis of Vzz. These counts move charge from anions to cations, so they compare only between sites with like neighbours, and to about 0.03 electron. A positive imbalance makes Vzz more positive, but uneven p orbitals, which aren't counted, often outweigh it.", "Where the asymmetry is near 1, Vzz's sign and axis say little.", "The remaining notes are on the crystal's structure and ground state.", "The crystal's relaxation began in space group R3 with 36 atoms in the primitive cell, and didn't keep that symmetry.", "The electrons with a U may settle in several states, and this is the lowest that a search found in this cell."]}, "run_times": {"this_property": ["r²SCAN+U single point with electric field gradients (72 atoms, 72 k-points, spin-polarised): 18 min on 16 vCPUs (AMD EPYC).", "r²SCAN+U single point (72 atoms, 72 k-points, spin-polarised): 18 min on 32 vCPUs (Intel Xeon).", "Together these used 14 vCPU-hours."]}}